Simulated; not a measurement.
{"formula": "Pt2AuB", "space_group": "R3m", "property": "relaxed structure and formation energy", "method": {"name": "r²SCAN", "program": "our DFT code", "known_error": "On alloys and other crystals with few anions or none in our tests, it missed measured formation enthalpies by 0.05 eV per atom and volumes by 1.5% on average. Its competing phases and elements may have used any of our builds. Put on one zero, their energies agreed within 0.13 meV per atom in nine of ten, but about one magnetic run in fifty ended in another state."}, "notes": ["A learned potential took the relaxation's first steps, and DFT finished it. No distortion of lower symmetry was looked for, except any that an order of spins or orbitals brings, so the crystal may be unstable against one.", "The values with spin–orbit coupling rest on a further run, with no atom moved. All the others leave it out. In our tests on six compounds, our DFT code and VASP differed by 0.01 eV per atom on average in the coupling's effect on the formation energy.", "The hull is built from a list of measured and predicted phases of these elements, in the same method. Most of those were relaxed by a learned potential and then loosely by DFT, which in a few left the potential's cell as it was.", "In our tests the cohesive energies of 22 transition metals missed by 0.4 eV per atom on average, and a compound carries its elements' errors in proportion.", "The states at the Fermi level are averaged over about 0.1 eV.", "A label such as Pt1 counts that element's sites, in the structure's order.", "The formation energy is relative to fcc Pt, fcc Au and α-rhombohedral B.", "Our list of phases has no other structure of this formula, so none was compared."], "structure": {"cell": {"a": 3.22, "c": 19.357}, "sites": [["Pt", "3a", 0, 0, 0], ["Pt", "3a", 0, 0, 0.2203], ["Au", "3a", 0, 0, 0.4435], ["B", "3a", 0, 0, 0.6114]], "relaxed_in": "r²SCAN", "before_relaxation": {"source": "a calculated one from the Alexandria database", "space_group": "R3m", "cell": {"a": 3.242, "c": 19.586}, "sites": [["Pt", "3a", 0, 0, 0], ["Pt", "3a", 0, 0, 0.2209], ["Au", "3a", 0, 0, 0.4439], ["B", "3a", 0, 0, 0.6116]]}}, "values": {"formation_energy_eV_per_atom": -0.114, "energy_above_hull_meV_per_atom": 100, "cohesive_energy_eV_per_atom": 5.36, "band_gap_eV": 0.0, "states_at_fermi_level_per_eV_per_atom": 0.28, "unenhanced_sommerfeld_coefficient_mJ_per_K2_per_mol_of_atoms": 0.65, "density_g_per_cm3": 17.14, "volume_Å3_per_atom": 14.49, "magnetic_order": "none", "formation_energy_with_spin_orbit_eV_per_atom": -0.085, "band_gap_with_spin_orbit_eV": 0.0, "states_at_fermi_level_with_spin_orbit_per_eV_per_atom": 0.27, "dimensions_of_bonding": 3, "is_polar": true, "nearest_neighbours_Å": {"Pt–B": 2.14, "Pt–Au": 2.83}, "neighbours": {"Pt1": "3 B at 2.14 Å, 3 Au at 2.83 Å and 3 Pt at 2.87 Å", "Pt2": "3 B at 2.17 Å, 3 Au at 2.83 Å and 3 Pt at 2.87 Å", "Au": "6 Pt at 2.83 Å and 6 Au at 3.22 Å", "B": "6 Pt (3 at 2.14 and 3 at 2.17 Å) [BPt₆ octahedron, angles 83 to 97°]"}, "lowest_mixture_of_other_formulas": [{"formula": "Pt2B", "space_group": "Pnnm", "share_of_atoms": 0.75, "formation_energy_eV_per_atom": -0.285, "structure_is_by_analogy": true}, {"formula": "Au", "share_of_atoms": 0.25}], "energy_above_that_mixture_meV_per_atom": 100}, "notes_on_the_results": {"notes": ["No lower state came from starting with parallel spins."]}, "run_times": {"relaxation_and_ground_state": ["The learned potential PET-MAD, first guess at the structure, which DFT may not use (4 atoms): 9 s on 4 vCPUs (Intel Xeon).", "Our DFT code, r²SCAN single point, 4 runs (4 atoms): from 8 s (578 k-points, light settings) to 14 s (578 k-points, spin-polarised, light settings) on 4 vCPUs (Intel Xeon), summing to 44 s.", "Our DFT code, r²SCAN relaxation (4 atoms, 722 k-points, 6 steps): 20 s on 4 vCPUs (Intel Xeon).", "Our DFT code, r²SCAN relaxation (4 atoms, 4,096 k-points, 6 steps): 16 s on 16 vCPUs (Intel Xeon).", "Our DFT code, r²SCAN single point with band energies (4 atoms, 800 k-points, bands at 396 k-points): 27 s on 4 vCPUs (Intel Xeon).", "Our DFT code, r²SCAN single point with density of states (4 atoms, 2,700 k-points): 28 s on 4 vCPUs (Intel Xeon).", "Our DFT code, r²SCAN+SOC single point with density of states (4 atoms, 2,700 k-points): 29 s on 16 vCPUs (Intel Xeon).", "Together these used 21 vCPU-minutes."]}}